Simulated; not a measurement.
{"formula": "Mg2PtSi2", "space_group": "P4/mbm", "property": "relaxed structure and formation energy", "method": {"name": "r²SCAN", "program": "dft", "known_error": "On alloys and other crystals with few anions or none in our tests, it missed measured formation enthalpies by 0.05 eV per atom and volumes by 1.5% on average. Its competing phases and elements may have used any of our builds. Put on one zero, their energies agreed within 0.13 meV per atom in nine of ten, but about one magnetic run in fifty ended in another state."}, "notes": ["A learned potential took the relaxation's first steps, and DFT finished it. No distortion of lower symmetry was looked for, except any that an order of spins or orbitals brings, so the crystal may be unstable against one.", "The values with spin–orbit coupling rest on a further run, with no atom moved. All the others leave it out.", "The hull is built from a list of measured and predicted phases of these elements, in the same method. Most of those were relaxed by a learned potential and then loosely by DFT, which in a few left the potential's cell as it was.", "In our tests the cohesive energies of 22 transition metals missed by 0.4 eV per atom on average, and a compound carries its elements' errors in proportion.", "The states at the Fermi level are averaged over about 0.1 eV.", "The formation energy is relative to hcp Mg, fcc Pt and diamond Si."], "values": {"formation_energy_eV_per_atom": -0.507, "energy_above_hull_meV_per_atom": 28, "cohesive_energy_eV_per_atom": 4.19, "band_gap_eV": 0.0, "states_at_fermi_level_per_eV_per_atom": 0.3, "unenhanced_sommerfeld_coefficient_mJ_per_K2_per_mol_of_atoms": 0.7, "density_g_per_cm3": 5.96, "volume_Å3_per_atom": 16.72, "magnetic_order": "none", "formation_energy_with_spin_orbit_eV_per_atom": -0.501, "band_gap_with_spin_orbit_eV": 0.0, "states_at_fermi_level_with_spin_orbit_per_eV_per_atom": 0.29, "dimensions_of_bonding": 3, "is_polar": false, "nearest_neighbours_Å": {"Si–Si": 2.35, "Pt–Si": 2.42, "Mg–Si": 2.74}, "neighbours": {"Mg": "6 Si (2 at 2.74 and 4 at 2.91 Å), 5 Mg (1 at 3.08 and 4 at 3.24 Å) and 4 Pt at 3.15 Å", "Pt": "4 Si at 2.42 Å and 8 Mg at 3.15 Å", "Si": "1 Si at 2.35 Å, 2 Pt at 2.42 Å and 6 Mg (2 at 2.74 and 4 at 2.91 Å)"}, "lowest_mixture_of_other_formulas": [{"formula": "Mg3Pt2Si2", "space_group": "Pbcm", "share_of_atoms": 0.7, "formation_energy_eV_per_atom": -0.721, "structure_is_by_analogy": true}, {"formula": "Mg2Si", "space_group": "Fm-3m", "share_of_atoms": 0.15, "formation_energy_eV_per_atom": -0.204, "structure_is_from": "the Materials Project"}, {"formula": "Si", "share_of_atoms": 0.15}], "energy_above_that_mixture_meV_per_atom": 28}, "structure": {"cell": {"a": 6.211, "c": 4.334}, "sites": [["Mg", "4g", 0.1754, 0.6754, 0], ["Pt", "2b", 0, 0, 0.5], ["Si", "4h", 0.3664, 0.8664, 0.5]], "relaxed_in": "r²SCAN", "before_relaxation": {"source": "a calculated one from the Alexandria database", "space_group": "P4/mbm", "cell": {"a": 6.226, "c": 4.407}, "sites": [["Mg", "4g", 0.1755, 0.6755, 0], ["Pt", "2b", 0, 0, 0.5], ["Si", "4h", 0.3668, 0.8668, 0.5]]}}, "notes_on_the_results": {"notes": ["Another structure of this formula, one from OQMD in space group C2/m, lies 19 meV per atom below the crystal. That structure has a formation energy of −0.527 eV per atom and 17.1 Å³ per atom, and is listed with 10 atoms in its primitive cell. On its own mesh of k-points, that structure's gap is zero in r²SCAN.", "No lower state came from starting with parallel or opposed spins. The first, coarse run had moments, which died in the relaxation.", "Its electrons could fill whole bands, but these overlap the next by at least 1.58 eV."]}, "run_times": {"relaxation_and_ground_state": ["The learned potential PET-MAD, first guess at the structure, which DFT may not use (10 atoms): 12 s on 4 vCPUs (AMD EPYC).", "r²SCAN single point, 10 runs: from 5 s (10 atoms, 180 k-points, light settings) to 18 s (20 atoms, 100 k-points, spin-polarised, light settings) on 4 vCPUs (AMD EPYC), summing to 1.7 min.", "r²SCAN single point, 2 runs (20 atoms, spin-polarised, light settings): 7 s (90 k-points) and 8 s (96 k-points) on 16 vCPUs (AMD EPYC).", "r²SCAN relaxation (10 atoms, 216 k-points, spin-polarised, 6 steps): 15 s on 16 vCPUs (AMD EPYC).", "r²SCAN single point with band energies (10 atoms, 300 k-points, bands at 153 k-points): 8 s on 16 vCPUs (AMD EPYC).", "r²SCAN single point with density of states (10 atoms, 175 k-points, 1,400-point k-mesh for the density of states): 8 s on 16 vCPUs (AMD EPYC).", "r²SCAN+SOC single point with density of states (10 atoms, 175 k-points, 1,400-point k-mesh for the density of states): 19 s on 16 vCPUs (AMD EPYC).", "Together these used 25 vCPU-minutes."]}}